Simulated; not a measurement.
{"property": "capture of carriers at a defect's level", "host": "diamond", "formula": "C", "space_group": "Fd-3m", "defect": "Si on a site of C next to an interstitial H", "symbol": "Si_C–H_i", "level": "(0/-1)", "method": "Every value is calculated by DFT, and not measured, in our plane-wave PAW DFT code. Each is under its method's name: the screened hybrid HSE06; DD-r²SCAN, which is r²SCAN with a share of 1/ε∞ = 0.173 of unscreened exact exchange; the middle-range hybrid HISS; or plain r²SCAN, whose gap is too narrow. The cell has 216 sites, on r²SCAN's lattice, with a shifted 2×2×2 k-mesh and smooth cutoffs centred on 480 eV (HSE06 and HISS) and 510 eV (DD-r²SCAN and r²SCAN). Each charge's start came from a search of many sites, shapes and spins in r²SCAN and HSE06, on an earlier build. HSE06 relaxed those starts. To find two states that a downhill path joins, one charge's structure is then given the other charge and relaxed. Each method relaxed both states at those spins, and followed each along the line through the minima, with closed shells kept unpolarised. Lower electronic states were searched for at both minima's structures, and not at the other points. The points take a looser SCF tolerance than the default, which moved a test's energy by under 0.2 meV. Where the carrier leaves its orbital on the defect, the difference of the two curves is extended as a straight line. Levels have Kumagai and Oba's correction (Phys. Rev. B 89, 195205), and count from that method's own band edges. Cross-sections follow Alkauskas, Yan and Van de Walle (Phys. Rev. B 90, 075202), on each method's anharmonic curves. All take HSE06's electron–phonon coupling with the bands within 26 meV of the edge, uncorrected for the cell's charge, and a point charge's Sommerfeld factor at HSE06's harmonic mean mass. That analysis is by our own code. There is no spin–orbit coupling, dispersion term, vibrational entropy or narrowing of the gap by vibrations.", "lab_check": {"result": "This kind missed most of the marks that were set before it was compared with measurements. Only its levels passed. The figures are HSE06's, mostly for Si, Ge and GaN, and no gate oxide or silicon nitride was checked.", "levels": "Passed in HSE06 and DD-r²SCAN, and missed in the other two. 55 of 57 were found, and missed by 0.13 eV on average (10% of the gap), and by up to 0.67. DD-r²SCAN's missed by 0.13, HISS's by 0.18 and r²SCAN's by 0.28. Differences within a host missed by 0.14 eV, which is 90% of their mean size, though those over 0.2 eV had the right sign in 93% of pairs. The only three in oxides (Ga₂O₃ and ZnO) were all about 0.4 eV too shallow (34 to 71% of their depth). HSE06's gaps of GaN and AlN are 8% too narrow, and the other hybrids' 5 to 16% too wide. Oxides' gaps may be further off.", "relaxation_energies": "Missed. 20 were too large by 0.17 eV on average (53% of the measured mean), as an offset and not a factor, and the other hybrids' were larger still. In GaN about 0.07 eV of that comes from how the measured ones are defined. Changes within a host were good to 28%, and those over 0.1 eV had the right sign in 96% of pairs. Ten phonon energies were 37% too low, largely as they leave out the ions beyond the cell.", "light": "Missed. All 16 energies were too low, by 0.45 eV on average (17%; DD-r²SCAN's missed by 12% and HISS's by 11%) and by up to 1.3 in ZnO, though changes over 0.2 eV within a host all had the right sign. Ten widths in GaN were within 11% on average, but their order was unreliable.", "cross_sections": "Missed badly. 30 of 44 got a value. The 16 that release under three times their relaxation energy were off by a median factor of 10, and by up to 10⁵. The other 14 were off by a median factor of about 6,000, and by up to 10¹⁰ or more, nearly all too low, as were all 7 at attractive centres.", "barriers": "Missed. The cross-sections' own had a value for only 11, which missed by 0.02 eV on average, or as much as their size. Of the 16 classical barriers on the curves, 8 were under 0.1 eV, and the rest were 0.12 to 2.3 eV. So a high barrier or a small cross-section here doesn't show that the real capture is slow."}, "known_error": "A random sample, of 69 levels of 25 defects, was repeated in HSE06 in a cell about twice as large, at one k-point. In gaps over 2 eV the levels moved by 0.3% of the gap on average, the relaxation energies by 1.5% of their mean and the barriers by 5% of theirs. In narrower gaps those were 1.3%, 7% and 27%, the last mostly in a few cases. Cross-sections typically moved under twofold, but at worst by over 10⁵ (in Ge). By the later, fuller set of those repeats, about one in nine distances between the minima, and one in seven Huang–Rhys factors, moved by 10% or more. Searching 26 crossings in all coordinates changed their barriers by about 20% of their mean, and lowered 5 by over 0.1 eV. In a small cell, VASP's HSE06 repeated 172 sums of the two relaxation energies to 0.3% of their mean in the wider gaps, and to 0.5% in the narrower. In one more it ended in another electronic state, and was 55% higher. A barrier that rests on an extended curve is rough. Searching 61 defects again, with three times the random moves, found a lower state at 7 of their 183 stable charges (4%).", "definitions": "Q is the mass-weighted distance along the straight line from the higher charge's minimum (x = 0) to the lower's (x = 1). A charge's relaxation energy is its energy at the other's structure above its own minimum. Its phonon energy is from the cell's curvature along Q about that minimum, and its Huang–Rhys factor counts the phonons in its relaxation. A barrier on the curves is the least classical energy at which the two states meet, with the carrier at its band's edge. Tunnelling or a crossing off the line can make a real activation energy far lower, and a repulsive centre's field adds to it. Marcus's is (released − λ)²/4λ, for the mean relaxation energy λ, where the two are within twofold. A capture is inverted if it releases more than the final charge's relaxation energy. Light's energies are vertical ones, between the level and that band's edge. They're given where they lie in the gap and both charges keep the carrier on the defect, and don't show that it glows. A width is at half height, for a Gaussian. It takes one vibration along the line for all those in the cell, and so is narrower than they would give wherever soft and stiff ones both take part. A cross-section is for direct capture by many phonons alone, into one final structure, and is the coefficient over √(3kT/m), with the density-of-states mass. It leaves out capture through excited or hydrogen-like states, other vibrations, Auger capture and light, so a real one can be far larger. The carrier is taken to be in its band, though many oxides trap holes by themselves. A host's atom between the sites, with an empty site beside it, has sometimes just swung aside by about 1 Å, with its bonds whole. A small v is a vacancy.", "notes_with_values_in_HSE06_unless_they_name_another_method": ["Some of these results are doubtful; see the notes after them."], "band_gap_eV": {"HSE06": 5.3, "DD-r²SCAN": 5.59, "HISS": 6.02, "r²SCAN": 4.36}, "level_above_valence_band_eV": {"HSE06": 3.32, "DD-r²SCAN": 3.45, "HISS": 3.75, "r²SCAN": 2.74}, "distance_between_the_minima_u½Å": {"HSE06": 0.7, "DD-r²SCAN": 0.71, "HISS": 0.73, "r²SCAN": 0.67}, "longest_move_of_an_atom_Å": {"HSE06": 0.11, "DD-r²SCAN": 0.11, "HISS": 0.11, "r²SCAN": 0.1}, "states": [{"charge": 0, "net_spin_μB": 1, "structure_in_HSE06": "One Si lies on a 4-fold site of C, with 1 H at 1.53 Å and 4 C at 1.73 to 1.75 Å. One H lies between the sites, with 1 Si at 1.53 Å and 9 C at 1.62 to 1.91 Å. Those two atoms are 1.53 Å apart.", "relaxation_energy_eV": {"HSE06": 0.39, "DD-r²SCAN": 0.41, "HISS": 0.45, "r²SCAN": 0.36}, "phonon_energy_meV": {"HSE06": 79, "DD-r²SCAN": 80, "HISS": 81, "r²SCAN": 79}, "Huang_Rhys_factor": {"HSE06": 4.9, "DD-r²SCAN": 5.1, "HISS": 5.6, "r²SCAN": 4.5}}, {"charge": -1, "net_spin_μB": 0, "structure_in_HSE06": "One Si lies on a 4-fold site of C, with 1 H at 1.39 Å and 4 C at 1.75 to 1.78 Å. One H lies between the sites, with 1 Si at 1.39 Å and 9 C at 1.62 to 1.94 Å. Those two atoms are 1.39 Å apart.", "relaxation_energy_eV": {"HSE06": 0.38, "DD-r²SCAN": 0.4, "HISS": 0.45, "r²SCAN": 0.34}, "phonon_energy_meV": {"HSE06": 86, "DD-r²SCAN": 88, "HISS": 90, "r²SCAN": 85}, "Huang_Rhys_factor": {"HSE06": 4.3, "DD-r²SCAN": 4.5, "HISS": 4.9, "r²SCAN": 4.1}}], "electron_capture": {"reaction": "Si_C–H_i(0) + e⁻ → Si_C–H_i(-1)", "centre": "neutral", "energy_released_eV": {"HSE06": 1.98, "DD-r²SCAN": 2.14, "HISS": 2.27, "r²SCAN": 1.62}, "barrier_on_the_curves_eV": {"HSE06": "over 2.5", "DD-r²SCAN": "over 2.5", "HISS": "over 2.5", "r²SCAN": "over 2.5"}, "Marcus's_barrier_eV": {"HSE06": 1.67, "DD-r²SCAN": 1.85, "HISS": 1.84, "r²SCAN": 1.15}, "emitted_light_eV": {"HSE06": 1.6, "DD-r²SCAN": 1.74, "HISS": 1.83, "r²SCAN": 1.27}, "its_width_at_0_K_eV": {"HSE06": 0.39, "DD-r²SCAN": 0.4, "HISS": 0.43, "r²SCAN": 0.37}, "absorbed_light_that_frees_the_carrier_eV": {"HSE06": 2.37, "DD-r²SCAN": 2.55, "HISS": 2.73, "r²SCAN": 1.97}, "doubts_on_the_cross_section": "In HSE06 the capture releases over three times its relaxation energy, where one vibration gives far too little, and other routes usually take over.", "direct_multiphonon_cross_section_at_300_K_cm²": {"HSE06": "under 1e-24", "DD-r²SCAN": "under 1e-24", "HISS": "under 1e-24", "r²SCAN": 2.8e-23}, "in_HSE06": {"coupling_eV_per_u½Å": 0.058, "coupling_taken_at": "Si_C–H_i(-1)", "Sommerfeld_factor_at_300_K": 1.0}}, "hole_capture": {"reaction": "Si_C–H_i(-1) + h⁺ → Si_C–H_i(0)", "centre": "attractive", "energy_released_eV": {"HSE06": 3.32, "DD-r²SCAN": 3.45, "HISS": 3.75, "r²SCAN": 2.74}, "barrier_on_the_curves_eV": {"HSE06": "over 2.5", "DD-r²SCAN": "over 2.5", "HISS": "over 2.5", "r²SCAN": "over 2.5"}, "Marcus's_barrier_eV": {"HSE06": "over 2.5", "DD-r²SCAN": "over 2.5", "HISS": "over 2.5", "r²SCAN": "over 2.5"}, "emitted_light_eV": {"HSE06": 2.93, "DD-r²SCAN": 3.04, "HISS": 3.29, "r²SCAN": 2.38}, "its_width_at_0_K_eV": {"HSE06": 0.42, "DD-r²SCAN": 0.44, "HISS": 0.47, "r²SCAN": 0.4}, "absorbed_light_that_frees_the_carrier_eV": {"HSE06": 3.69, "DD-r²SCAN": 3.85, "HISS": 4.19, "r²SCAN": 3.09}, "doubts_on_the_cross_section": "In HSE06 the capture releases over three times its relaxation energy, where one vibration gives far too little, and other routes usually take over. An attractive centre often captures much faster through its hydrogen-like states.", "direct_multiphonon_cross_section_at_300_K_cm²": {"HSE06": "under 1e-24", "DD-r²SCAN": "under 1e-24", "HISS": "under 1e-24", "r²SCAN": "under 1e-24"}, "in_HSE06": {"coupling_eV_per_u½Å": 0.064, "coupling_taken_at": "Si_C–H_i(0)", "Sommerfeld_factor_at_300_K": 16.0}}, "agreement_between_methods": {"the_level_lies": {"in the gap's upper half": "HSE06, DD-r²SCAN, HISS and r²SCAN"}, "the_lower_barrier_on_the_curves_is": {"neither, within 0.05 eV or both too high": "HSE06, DD-r²SCAN, HISS and r²SCAN"}, "the_electron's_capture_is": {"inverted": "HSE06, DD-r²SCAN, HISS and r²SCAN"}, "the_hole's_capture_is": {"inverted": "HSE06, DD-r²SCAN, HISS and r²SCAN"}, "range_of_λ_among_the_hybrids_as_percent_of_its_mean": 17}, "atoms_in_HSE06": {"orbital_that_takes_the_carrier": "By Löwdin's projections at x = 0.5 and one k-point, which can make like atoms differ, it has 41% on H1 (mostly s), 6% on C7 (mostly p), 6% on C6 (mostly p) and 6% on C5 (mostly p), and 3% on the half of the atoms that is furthest from the defect.", "bonds_and_near_distances_that_change_most_Å_from_0_to_-1": ["Si1–H1 1.528 → 1.388", "C4–Si1 1.727 → 1.783", "C13–C5 1.510 → 1.493", "C12–C7 1.510 → 1.493", "C14–C7 1.510 → 1.493", "C11–C5 1.510 → 1.493"], "columns": "atom | place at x = 0, in Å from the defect's middle | move to x = 1, in Å | moments at x = 0 and 1, in μB", "nearest_atoms": ["H1 | 0.44 -0.44 0.44 | -0.02 0.02 -0.02 | 0.22 0.00", "Si1 | -0.44 0.44 -0.44 | 0.06 -0.06 0.06 | 0.13 0.00", "C1 | 1.39 0.47 1.39 | -0.01 0.01 -0.01 | 0.04 0.00", "C2 | -0.47 -1.39 1.39 | -0.01 0.01 -0.01 | 0.04 0.00", "C3 | 1.39 -1.39 -0.47 | -0.01 0.01 -0.01 | 0.04 0.00", "C4 | -1.44 1.44 -1.44 | 0.03 -0.03 0.03 | 0.03 0.00", "C5 | 0.56 -0.56 -1.46 | 0.00 0.00 -0.04 | 0.06 0.00", "C6 | -1.46 -0.56 0.56 | -0.04 0.00 0.00 | 0.06 0.00", "C7 | 0.56 1.46 0.56 | 0.00 0.04 0.00 | 0.06 0.00", "C8 | 0.45 -0.45 2.26 | -0.01 0.01 -0.01 | 0.03 0.00", "C9 | 0.45 -2.26 0.45 | -0.01 0.01 -0.01 | 0.03 0.00", "C10 | 2.26 -0.45 0.45 | -0.01 0.01 -0.01 | 0.03 0.00", "C11 | -0.42 -1.38 -2.26 | 0.00 0.00 -0.01 | 0.01 0.00", "C12 | 1.38 2.26 -0.42 | 0.00 0.01 0.00 | 0.01 0.00", "C13 | 1.38 0.42 -2.26 | 0.00 0.00 -0.01 | 0.01 0.00", "C14 | -0.42 2.26 1.38 | 0.00 0.01 0.00 | 0.01 0.00"]}, "curves_in_HSE06": {"columns": "x | Q in u½Å | the cell's energy in eV above its own minimum, of Si_C–H_i(0) | of Si_C–H_i(-1). Brackets mark a point that the curve leaves out, as one charge's electrons are changing their state there or before it, and a dash one that wasn't obtained.", "points": ["-2.81 | -1.96 | 2.604 | 4.235", "-2.05 | -1.43 | 1.397 | 2.834", "-1.32 | -0.92 | 0.590 | 1.740", "-0.62 | -0.43 | 0.132 | 0.908", "0.00 | 0.00 | 0.000 | 0.376", "0.25 | 0.17 | 0.023 | 0.218", "0.50 | 0.35 | 0.093 | 0.101", "0.75 | 0.52 | 0.214 | 0.026", "1.00 | 0.70 | 0.388 | 0.000", "1.58 | 1.10 | 1.024 | 0.162", "2.11 | 1.47 | 1.896 | 0.633", "2.60 | 1.81 | 3.019 | 1.434", "3.07 | 2.14 | 4.442 | 2.640"]}, "host_crystal": {"primitive_cell_Å": ["0.0000 1.7799 -1.7799", "-1.7799 -1.7799 0.0000", "0.0000 1.7799 1.7799"], "supercell_matrix": [[-3, 0, 3], [-3, 0, -3], [-3, -6, -3]], "nearest_image_Å": 10.7, "means_over_directions_in_r²SCAN": {"optical_permittivity": 5.78, "static_permittivity": 5.78}, "masses_of_one_band_and_valley_in_HSE06": {"electron": {"density_of_states": 0.48, "harmonic_mean": 0.37}, "hole": {"density_of_states": 0.61, "harmonic_mean": 0.33}}}, "notes_on_the_results": {"notes_with_values_in_HSE06_unless_they_name_another_method": ["This Si_C–H_i(0) lies 0.34 eV above the lowest that was found at that charge, and so is metastable. The level between the two charges' lowest states is at 3.66 eV from the valence band's edge.", "In the search for starts this pair at 0 lay above its separated parts at every Fermi level, so there it isn't bound, and would last only while they can't move.", "In r²SCAN the bound on the electron's barrier holds only on this straight line. Two parabolas with the mean relaxation energy would cross at under half that height, so a bent path may be far lower."]}, "run_times": ["HSE06 relaxation and search for lower electronic states in our DFT code, 4 runs (217 atoms): 29 to 31 s each on one H100.", "HSE06 in our DFT code: both charges' relaxations, the points of both curves, and the searches for lower electronic states (217 atoms): 209 s on one H100.", "HSE06 relaxation of the perfect supercell, and band edges in the primitive cell, in our DFT code (216 atoms): 11 s on one H200.", "HSE06 electron–phonon couplings with the band edges in our DFT code (217 atoms): 169 s on one H100.", "DD-r²SCAN in our DFT code: both charges' relaxations, the points of both curves, and the searches for lower electronic states (217 atoms): 327 s on one H100.", "DD-r²SCAN relaxation of the perfect supercell, and band edges in the primitive cell, in our DFT code (216 atoms): 16 s on one H200.", "HISS in our DFT code: both charges' relaxations, the points of both curves, and the searches for lower electronic states (217 atoms): 243 s on one H100.", "HISS relaxation of the perfect supercell, and band edges in the primitive cell, in our DFT code (216 atoms): 32 s on one H200.", "r²SCAN in our DFT code: both charges' relaxations, the points of both curves, and the searches for lower electronic states (217 atoms): 1,186 s on 32 vCPUs (AMD EPYC 9755).", "r²SCAN relaxation of the perfect supercell, and band edges in the primitive cell, in our DFT code (216 atoms): 22 s on 32 vCPUs (AMD EPYC)."]}